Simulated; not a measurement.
{"formula": "RuRhPd2", "space_group": "R3m", "property": "plasma frequency and Fermi velocity", "method": {"name": "r²SCAN", "program": "The DFT code and BoltzTraP2 26.3.1", "known_error": "In our tests on 28 metals, its plasma frequencies missed the measured ones by 13% in the median and were mostly too high, most of all in the magnets Fe and FeSn, at 1.7 and 2.6 times the measured."}, "notes": ["BoltzTraP2 interpolated the bands from 338 irreducible k-points. The sums over the Fermi surface are at 300 K, without spin–orbit coupling. The plasma frequency is Drude's, unscreened. All electrons are taken to have one mean free path λ, which isn't calculated. Correlations that make electrons heavier are left out."], "structure": {"cell": {"a": 2.736, "c": 26.412}, "sites": [["Ru", "3a", 0, 0, 0], ["Rh", "3a", 0, 0, 0.2559], ["Pd", "3a", 0, 0, 0.4165], ["Pd", "3a", 0, 0, 0.8371]], "relaxed_in": "r²SCAN", "starting_structure": "a calculated one from the Alexandria database"}, "values": {"plasma_frequency_eV": 6.19, "rms_fermi_velocity_1e5_m_per_s": 3.72, "resistivity_times_mean_free_path_1e-16_ohm_m2": 5.75, "lowest_plasma_frequency_eV": 5.59, "highest_plasma_frequency_eV": 6.48, "resistivity_times_mean_free_path_along_best_axis_1e-16_ohm_m2": 5.35, "resistivity_times_mean_free_path_along_worst_axis_1e-16_ohm_m2": 6.77}, "ground_state": {"method": "r²SCAN", "program": "dft", "energy_above_hull_meV_per_atom": 70, "magnetic_order": "none"}, "notes_on_the_results": {"notes": ["The plasma frequency is 6.48 eV in the ab plane and 5.59 along c, with a root mean square of 6.19. On their own k-mesh, these sums have 1.51 states per eV and atom at the Fermi level.", "The resistivity times λ is 5.35 × 10⁻¹⁶ Ω m² in the ab plane and 6.77 along c, with a harmonic mean of 5.75."]}, "run_times": {"this_property": ["r²SCAN single point with band energies, 3 runs (4 atoms, 784 k-points): from 28 s (bands at 160 k-points) to 40 s (bands at 338 k-points) on 4 vCPUs (Intel Xeon), summing to 1.7 min.", "BoltzTraP2, band interpolation and Boltzmann transport, 2 runs (4 atoms, 9 bands): 9 s (160 irreducible k-points) and 12 s (338 irreducible k-points) on 4 vCPUs (AMD EPYC).", "Together these used 8.3 vCPU-minutes."]}}